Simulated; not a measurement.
{"formula": "Mg4Ta2O9", "space_group": "P-3c1", "property": "relaxed structure and ground state", "method": {"name": "optB86b-vdW", "program": "VASP 6.6.1", "in_general": "The crystal is relaxed with density functional theory in VASP, a plane-wave PAW code, using optB86b-vdW, a nonlocal van der Waals functional, with spin. DFT starts from a learned potential's guess (PET-MAD or PET-OMat) where that lies near the starting structure, and from the starting structure too where the guess goes far. A few collinear magnetic orders are tried wherever a moment survives, and the relaxation keeps the starting symmetry unless such an order lowers it. All this is at 0 K, for perfectly ordered crystals, without zero-point energy, spin–orbit coupling or a Hubbard U. VASP gives the energies, forces and stresses, and our own optimiser moves the atoms and the cell, with the stress corrected for the finite cutoff."}, "structure": {"cell": {"a": 5.178, "c": 14.073}, "sites": [["Mg", "4d", "1/3", "2/3", 0.0167], ["Mg", "4d", "1/3", "2/3", 0.3092], ["Ta", "4c", 0, 0, 0.1427], ["O", "6f", 0.2887, 0, 0.25], ["O", "12g", 0.0286, 0.3471, 0.9154]], "relaxed_in": "optB86b-vdW", "starting_structure": "a measured one from the Crystallography Open Database", "before_relaxation": {"space_group": "P-3c1", "cell": {"a": 5.165, "c": 14.046}, "sites": [["Mg", "4d", "1/3", "2/3", 0.0164], ["Mg", "4d", "1/3", "2/3", 0.3085], ["Ta", "4c", 0, 0, 0.1426], ["O", "6f", 0.29, 0, 0.25], ["O", "12g", 0.033, 0.351, 0.914]]}}, "values": {"volume_Å3_per_atom": 10.89, "density_g_per_cm3": 6.13, "formation_energy_eV_per_atom": -3.019, "band_gap_eV": 4.26, "least_direct_gap_eV": 4.27, "magnetic_order": "none"}, "measured": ["Measured at an unlisted temperature: a = 5.165 Å and c = 14.046 Å (Halle and Müller-Buschbaum, Zeitschrift für anorganische und allgemeine Chemie, 1988; COD 2002422). The relaxed volume is 0.7% larger. In the measured cell, the relaxed fractional coordinates put every atom within 0.03 Å of its measured place."], "notes_on_the_results": {"notes": ["Relaxed Mg₄Ta₂O₉: space group P-3c1, 30 atoms in the primitive cell, 10.89 Å³ per atom, 6.13 g/cm³", "Neighbours: Mg1 has 6 O (3 at 2.07 and 3 at 2.16 Å) [MgO₆ octahedron, angles 81 to 100°]. Mg2 has 6 O (3 at 2.03 and 3 at 2.20 Å) [MgO₆ octahedron, angles 79 to 104°]. Ta has 6 O (3 at 1.91 and 3 at 2.13 Å) [TaO₆ octahedron, uneven bonds, angles 75 to 103°]. O1 has 2 Mg at 2.03 Å and 2 Ta at 2.13 Å. O2 has 1 Ta at 1.91 Å and 3 Mg (1 at 2.07, 1 at 2.16 and 1 at 2.20 Å). The shortest Mg–Mg distance is 2.92 Å, Ta–Ta 3.02 Å and Mg–Ta 3.07 Å.", "Formation energy: −3.019 eV per atom, from hcp Mg (space group P6_3/mmc), bcc Ta (space group Im-3m) and O₂ molecules.", "Magnetism: no moments survive from a start with parallel spins.", "Band gap (optB86b-vdW): 4.26 eV, indirect, from K to Γ. The least direct gap is 4.27 eV, at Γ."]}, "run_times": {"this_calculation": ["VASP, optB86b-vdW single point, 2 runs (30 atoms): 2.8 min (36 k-points, spin-polarised, light settings) and 4.3 min (72 k-points) on 32 vCPUs.", "The learned potential PET-OMat, finite-difference Hessian to precondition DFT's relaxation (30 atoms): 14 s on 4 vCPUs (AMD EPYC).", "VASP, optB86b-vdW relaxation (30 atoms, 36 k-points, 3 steps): 5.0 min on 32 vCPUs (Intel Xeon).", "VASP, optB86b-vdW single point with band energies (30 atoms, 36 k-points, bands at 65 k-points): 6.1 min on 32 vCPUs (AMD EPYC).", "Together these used 9.7 vCPU-hours."]}}